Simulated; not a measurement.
{"formula": "Zr2GaSb3", "space_group": "P-4m2", "property": "Bader charges", "method": {"name": "r²SCAN, with Bader's analysis of the density", "program": "our DFT code", "known_error": "In our tests on over 100 crystals, our DFT code's and VASP's mean charges of an element differed by 0.01 e in the median, and by about 0.3 e at most, in perchlorates, where our DFT code's match a calculation with all the electrons."}, "notes": ["Sites are numbered by element in the order of the structure's list, and are given only where an element's atoms differ by 0.05 e or more.", "A Bader charge is not an oxidation state: in a salt it's usually smaller, and in an alloy it also counts how the atoms share the space.", "Our own script averages the atoms' charges, and gives any maximum of the density on a bond between two like atoms of a non-metal or metalloid to those atoms.", "Electrons between the atoms, as in an electride, count as an atom's unless the density has a maximum there.", "The values leave out spin–orbit coupling."], "values": {"mean_charges_e": {"Zr": 1.44, "Ga": -0.33, "Sb": -0.85}, "charges_of_unlike_sites_e": {"Sb1": -0.75, "Sb2": -0.9}, "mean_basin_volumes_Å3": {"Zr": 15.5, "Ga": 19.1, "Sb": 28.4}}, "structure": {"cell": {"a": 3.928, "c": 8.781}, "sites": [["Zr", "2g", 0, 0.5, 0.2607], ["Ga", "1a", 0, 0, 0], ["Sb", "1b", 0.5, 0.5, 0], ["Sb", "2g", 0, 0.5, 0.6147]], "relaxed_in": "r²SCAN", "starting_structure": "a calculated one, made by putting other elements into a structure from the Materials Project or the Crystallography Open Database and relaxing it with the learned potential PET-OMat"}, "ground_state": {"method": "r²SCAN", "program": "our DFT code", "energy_above_hull_meV_per_atom": 0, "magnetic_order": "none"}, "run_times": {"this_property": ["Our DFT code, r²SCAN single point with Bader charges (6 atoms, 648 k-points): 22 s on 4 vCPUs (AMD EPYC)."]}}